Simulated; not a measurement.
{"formula": "SrPu4O12", "space_group": "C2/m", "property": "magnetic ground state among collinear orders", "method": {"name": "r²SCAN", "program": "dft", "known_error": "On compounds of Ce, Yb and the actinides in our tests, it told rightly whether a magnet has a net moment or is an antiferromagnet in 29 of 41, and gave moments to 30 of 43 that have no magnetic order."}, "notes": ["The moments are spins alone, and a site's is that within a sphere whose radius is about 0.4 of its atom's shortest bond.", "A label such as Pu2 counts that element's sites, in the structure's order.", "The values with spin–orbit coupling rest on a further run, with no atom moved and the spins started along c. All the others leave it out. A small change in an actinide's spin doesn't show that the coupling matters little.", "A partly filled 5f shell has several states in r²SCAN, and a calculation can end in one that is up to 0.1 eV per atom above the lowest, with another gap and another ranking of the magnetic orders. An order of the 5f electrons can distort a crystal far more here than it really does: in our tests it strained a cubic one by 3.5%.", "The moments on plutonium are the spins alone, without the orbital moment, which opposes the spin and is usually as large or larger. The real moments on plutonium, and their order, may be quite different, or they may vanish.", "r²SCAN puts the filled 5f levels of plutonium too high and the empty ones too low, so the real gap may be much wider than r²SCAN's, as it was by 1.5 to 2 eV in our tests of three dioxides."], "caution": "Some of these results are doubtful; see the notes after them.", "structure": {"cell": {"a": 11.615, "b": 8.303, "c": 8.3, "beta": 134.15}, "sites": [["Sr", "2a", 0, 0, 0], ["Pu", "4e", 0.25, 0.25, 0], ["Pu", "4f", 0.25, 0.25, 0.5], ["O", "4i", 0.2326, 0, 0.4333], ["O", "4i", 0.2442, 0, 0.0496], ["O", "8j", 0.0196, 0.2459, 0.8189], ["O", "8j", 0.2178, 0.2121, 0.6847]], "relaxed_in": "r²SCAN", "starting_structure": "a calculated one from the Alexandria database"}, "values": {"magnetic_order": "antiferromagnetic", "kind_of_order_is_decided_in_this_method": false, "net_moment_μB_per_formula_unit": 0.0, "site_moments_μB": {"Pu2": [1.84, -1.84], "Pu1": [2.65, -2.65], "O4": [0.11, -0.11], "O3": [0.13, -0.13, 0.11, -0.11], "O2": [0.09, -0.09], "O1": [0.1, -0.1]}, "with_spin_orbit": {"sizes_of_spin_moments_μB": {"Pu": {"from": 1.7, "to": 2.46}}}, "without_it_on_the_same_k_points": {"sizes_of_spin_moments_μB": {"Pu": {"from": 1.84, "to": 2.65}}}, "list_of_orders_from_another_structure_or_filling": [{"order": "parallel spins", "energy_meV_per_magnetic_atom": 0}, {"order": "the ground state's order (spins opposed in 1/3 of the Pu–Pu pairs at 4.16 Å and half at 5.88 Å)", "energy_meV_per_magnetic_atom": 1.5}, {"order": "spins opposed in 2/3 of the Pu–Pu pairs at 4.16 Å and 2/3 at 5.88 Å", "energy_meV_per_magnetic_atom": 17.8}, {"order": "spins opposed in 1/3 of the Pu–Pu pairs at 4.16 Å and 2/3 at 5.88 Å", "energy_meV_per_magnetic_atom": 22}, {"order": "spins opposed in all of the Pu–Pu pairs at 4.16 Å and none at 5.88 Å", "energy_meV_per_magnetic_atom": 121}]}, "ground_state": {"method": "r²SCAN", "program": "dft", "energy_above_hull_meV_per_atom": 121}, "notes_on_the_results": {"notes": ["By their coarse meshes of k-points, the list's energies can be several meV off.", "The runs in the list of orders had another structure, spin state or filling of the orbitals than the ground state, so their energies don't measure the coupling of its spins.", "The crystal's relaxation began in space group I4/mmm with 17 atoms in the primitive cell, and didn't keep that symmetry.", "Spins are opposed in half of the Pu1–Pu2 pairs at 4.16 Å and in all of the Pu1–Pu1 pairs at 5.81 Å. The pairs that O bridges at over 140° are Pu–O–Pu at 4.16 Å (155 to 158°), 1/3 opposed.", "This is the lowest state found from 16 collinear starts. The list's distances and energies, per Pu, are from rougher runs with fewer k-points, on one structure from earlier in the search, far from the final one. With the two compared states relaxed and with the full k-points, this state lies 269 meV per Pu below parallel spins. The list leaves out further states, from +40 up. In the list, the states at 0, +22 and +121 are metals.", "This order ends lower than in the list, after a relaxation that strains the crystal by up to 1.4% and shifts atoms by up to 0.28 Å.", "The ground state's band edges weren't searched for again with spin–orbit coupling, so its gap with that may be too wide.", "Its orders lie further apart than couplings of spins could put them, mostly by their fillings of the 5f orbitals, so the order is in doubt."]}}